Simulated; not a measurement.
{"formula": "HoN", "space_group": "Fm-3m", "property": "the gap in a hybrid whose share of exact exchange follows the crystal's screening", "method": {"name": "a dielectric-dependent hybrid, starting from the crystal as relaxed in r²SCAN", "program": "dft", "run_in": "DD-r²SCANH", "in_general": "DD-r²SCANH is r²SCAN with a share 1/ε∞ of exact exchange at every range. Elements beyond Ni bring spin–orbit coupling, except beside some lanthanides. Zero-point motion, narrowing wide gaps by up to 1 eV, is omitted. Allowing for both, over 39 solids (Riemelmoser et al., 2026, Nat. Commun. 17, 8323) its mean error was 0.1 eV for gaps under 4.5 eV and 0.4 above. HSE06 rivals it only below 2 eV. The DFT code gives the permittivity and the levels, and our own scripts find the band edges among them.", "caveats": ["This hybrid has no fitted number, but its authors chose r²SCAN as its base by agreement with measured band gaps, and this crystal may have been among those compared.", "Our PAW files hold the 4f electrons of Ho in the core, as those of a trivalent ion, so its 4f moments and levels are left out unless a method treats that shell by name."]}, "notes": ["The DFT code calculated the crystal as relaxed in r²SCAN, with no atom moved, in the dielectric-dependent hybrid DD-r²SCANH, which here is r²SCAN with 9.5% exact exchange at every range.", "That share is the inverse of the electronic permittivity, which by perturbation theory in r²SCAN is 10.5.", "The 4f electrons of Ho are held in the core, so this is the gap between the other bands, and any 4f level inside it is missed. The hybrid's stated error wasn't measured on such crystals.", "The DFT code can't include spin–orbit coupling with that core."], "structure": {"cell": {"a": 4.85}, "sites": [["Ho", "4a", 0, 0, 0], ["N", "4b", 0.5, 0.5, 0.5]], "relaxed_in": "r²SCAN", "starting_structure": "a measured one from the Crystallography Open Database"}, "values": {"band_gap_by_DD-r²SCANH_in_eV": 0.92, "excess_of_the_least_direct_gap_over_the_band_gap_by_DD-r²SCANH_in_eV": 0.43, "electronic_permittivity_by_r²SCAN": 10.54}, "notes_on_the_results": {"notes": ["Band gap in DD-r²SCANH, without spin–orbit coupling: 0.92 eV, indirect, from Γ to X. The least direct gap is 1.35 eV, at X."]}, "run_times": {"this_calculation": ["r²SCAN DFPT permittivity and Born charges with their ground state (2 atoms, 9×9×9 k-mesh, 14×14×14 k-mesh for the field's response in a reduced basis): 51 s on 4 vCPUs (Intel Xeon).", "r²SCAN-based global hybrid single point (2 atoms, 8×8×8 k-mesh): 5 s on 16 vCPUs (Intel Xeon).", "Together these used 4.7 vCPU-minutes."]}}